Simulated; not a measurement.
{"formula": "MgHfAs2", "space_group": "R-3m", "property": "orbital make-up of the electronic states", "method": {"name": "r²SCAN, with Löwdin's projections of the states", "program": "our DFT code", "known_error": "In our tests on 61 crystals, our DFT code and VASP agreed within 0.05 eV on a centre and 1 point on a share nine times in ten, but another choice of orbitals often changes a share by 10 to 60% of itself, and typically moves a centre by 0.1 eV, or by 0.3 for an early metal's d and 0.7 for a metal's p."}, "notes": ["Our DFT code projects the states on free atoms' orbitals, made orthogonal by Löwdin's method, and our own script averages over energy, so counts and shares are approximate.", "A shell's centre is the mean energy of the middle 80% of its filled states, over all its element's atoms, and its marks are the means around their 10% and 90% points. Its count includes its share of the bonds, so a formally empty shell has one too.", "Energies are from the Fermi level, and states are counted down to −17 eV. A shell may have gaps between its marks, so its centre is a mean and needn't be a level. Weight in a distant band can pull a mark far out, and the centre too.", "Densities of states are of both spins, and are converged to about 5%, except beside narrow peaks and in dips. Those at the Fermi level are averaged over about 0.1 eV, so beside a steep edge they take in its tail.", "The rest of the states lies in shells that aren't named, such as most elements' outer s, or in no orbital, as between the atoms. Most metals' empty p shells aren't projected on, so their neighbours' counts and shares take in part of that weight.", "These states are calculated without spin–orbit coupling, which would split Hf 5d."], "structure": {"cell": {"a": 3.848, "c": 19.213}, "sites": [["Mg", "3a", 0, 0, 0], ["Hf", "3b", 0, 0, 0.5], ["As", "6c", 0, 0, 0.2481]], "relaxed_in": "r²SCAN", "starting_structure": "a calculated one from the Alexandria database"}, "values": {"filled_shells": {"Hf 5d": {"electrons_per_atom": 2.8, "centre_eV": null, "lower_mark_eV": null, "upper_mark_eV": -1.5}, "As 4s": {"electrons_per_atom": 1.7, "centre_eV": -11.07, "lower_mark_eV": -11.9, "upper_mark_eV": -8.2}, "As 4p": {"electrons_per_atom": 4.3, "centre_eV": -2.99, "lower_mark_eV": -5.0, "upper_mark_eV": -1.2}}, "states_at_the_fermi_level_per_eV_per_atom": 0.15, "mean_states_per_eV_per_atom_in_ranges_from_the_fermi_level": {"−1.5 to 0 eV": 0.28, "−0.3 to 0 eV": 0.13, "0 to 0.3 eV": 0.14, "0 to 1.5 eV": 0.33}, "shares_at_the_fermi_level_percent": {"As 4p": 49, "Hf 5d": 43, "the rest": 8}, "states_at_the_fermi_level_per_eV_per_atom_of_its_element": {"Hf 5d": 0.25, "As 4s": 0.001, "As 4p": 0.14}}, "ground_state": {"method": "r²SCAN", "program": "our DFT code", "energy_above_hull_meV_per_atom": 0, "magnetic_order": "none"}, "notes_on_the_results": {"notes": ["Part of Hf 5d lies far down, among the s bands, which pull its lower mark down to −9.6 eV, and can pull its centre too, which comes out at −3.61 eV, so neither is given as a value.", "Within 1.5 eV of the Fermi level the density of states, per eV and atom and averaged over about 0.1 eV, is highest (0.65) at +1.15 eV. It stays above half of that from +0.73 to +1.38 eV. Within 1.5 eV of the Fermi level it is lowest (0.11) at −0.30 eV."]}, "run_times": {"this_property": ["Our DFT code, r²SCAN single point with density of states (4 atoms, 11×11×11 k-mesh, 20×20×20 k-mesh for the density of states): 12 s on 16 vCPUs (AMD EPYC)."]}}